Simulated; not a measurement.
{"formula": "Y2InAs", "space_group": "Cmcm", "property": "relaxed structure and formation energy", "method": {"name": "r²SCAN+rVV10", "program": "dft"}, "notes": ["A learned potential took the relaxation's first steps, and DFT finished it. No distortion of lower symmetry was looked for, except any that an order of spins or orbitals brings, so the crystal may be unstable against one.", "The hull is built from a list of measured and predicted phases of these elements, in the same method. Most of those were relaxed by a learned potential and then loosely by DFT, which in a few left the potential's cell as it was.", "In our tests the cohesive energies of 22 transition metals missed by 0.4 eV per atom on average, and a compound carries its elements' errors in proportion.", "The states at the Fermi level are averaged over about 0.1 eV.", "A label such as Y1 counts that element's sites, in the structure's order.", "Our list of phases has no other structure of this formula, so none was compared."], "values": {"formation_energy_eV_per_atom": -1.19, "energy_above_hull_meV_per_atom": 39, "cohesive_energy_eV_per_atom": 4.79, "band_gap_eV": 0.0, "states_at_fermi_level_per_eV_per_atom": 0.54, "unenhanced_sommerfeld_coefficient_mJ_per_K2_per_mol_of_atoms": 1.27, "density_g_per_cm3": 5.82, "volume_Å3_per_atom": 26.22, "magnetic_order": "none", "dimensions_of_bonding": 3, "is_polar": false, "nearest_neighbours_Å": {"Y–As": 2.78, "In–In": 2.89}, "neighbours": {"Y1": "1 As at 2.78 Å and 6 In (4 at 3.07 and 2 at 3.36 Å)", "Y2": "5 As (1 at 2.84 and 4 at 3.00 Å) and 1 In at 3.40 Å", "In": "2 In at 2.89 Å and 7 Y (4 at 3.07, 2 at 3.36 and 1 at 3.40 Å)", "As": "6 Y (1 at 2.78, 1 at 2.84 and 4 at 3.00 Å) [AsY₆ octahedron]"}, "shortest_distances_of_other_pairs_Å": {"Y–Y": 3.89}, "lowest_mixture_of_other_formulas": [{"formula": "YAs", "space_group": "Fm-3m", "share_of_atoms": 0.5, "formation_energy_eV_per_atom": -1.831, "structure_is_from": "the Materials Project"}, {"formula": "YIn", "space_group": "P4/mmm", "share_of_atoms": 0.5, "formation_energy_eV_per_atom": -0.627, "structure_is_from": "the Materials Project"}], "energy_above_that_mixture_meV_per_atom": 39}, "structure": {"cell": {"a": 4.245, "b": 23.266, "c": 4.247}, "sites": [["Y", "4c", 0, 0.0699, 0.25], ["Y", "4c", 0, 0.3117, 0.25], ["In", "4c", 0, 0.4579, 0.25], ["As", "4c", 0, 0.1896, 0.25]], "relaxed_in": "r²SCAN+rVV10", "before_relaxation": {"source": "a calculated one from the Alexandria database", "space_group": "Cmcm", "cell": {"a": 4.167, "b": 23.577, "c": 4.34}, "sites": [["Y", "4c", 0, 0.0723, 0.25], ["Y", "4c", 0, 0.3112, 0.25], ["In", "4c", 0, 0.4581, 0.25], ["As", "4c", 0, 0.1903, 0.25]]}}, "notes_on_the_results": {"notes": ["Through its 1 As, Y1 shares corners with 5 Y (Y–As–Y 89 to 180°). Through its 5 As, Y2 shares edges with 8 Y, and corners with 9 Y (Y–As–Y 89 to 180°). That count leaves out In.", "The formation energy is relative to hcp Y (ferromagnetic in r²SCAN+rVV10, unlike the real metal; the moments lower that metal by about 40 meV per Y atom), fcc In and grey As.", "The YIn in the mixture lies 8 meV per atom below a measured form, which is in space group Pm-3m (COD 1539397).", "No lower state came from starting with parallel or opposed spins."], "on_the_method": {"known_error": "On compounds with a large volume per atom in our tests, it missed measured formation enthalpies by 0.06 eV per atom and volumes by 1.7% on average. Its competing phases and elements may have used any of our builds. Put on one zero, their energies agreed within 0.13 meV per atom in nine of ten, but about one magnetic run in fifty ended in another state."}}, "run_times": {"relaxation_and_ground_state": ["The learned potential PET-MAD, first guess at the structure, which DFT may not use (8 atoms): 12 s on 4 vCPUs (AMD EPYC).", "r²SCAN+rVV10 single point, 5 runs (8 atoms): from 9 s (243 k-points, light settings) to 19 s (60 k-points, spin-polarised) on 4 vCPUs (AMD EPYC), summing to 69 s.", "r²SCAN+rVV10 single point, 9 runs: from 8 s (8 atoms, 480 k-points) to 32 s (16 atoms, 144 k-points, spin-polarised, light settings) on 16 vCPUs (AMD EPYC), summing to 2.4 min.", "r²SCAN+rVV10 relaxation (8 atoms, 243 k-points, 5 steps): 11 s on 16 vCPUs (AMD EPYC).", "r²SCAN+rVV10 single point with band energies (8 atoms, 243 k-points, bands at 254 k-points): 10 s on 16 vCPUs (AMD EPYC).", "Together these used 49 vCPU-minutes."]}}